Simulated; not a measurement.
{"material": "amorphous SiO₂/largely crystalline HfO₂ with an oxide layer of 50% Mg and 50% Zr", "family": "dipole layers between amorphous silica and largely crystalline hafnia", "design": {"dopant": "Zr", "codopant": "Mg", "share": 50}, "added_cations_1e14_per_cm2": {"Mg": 3.63, "Zr": 3.63}, "method": "Learned potentials made this structure. NEP89 quenched the two films, and PET-MAD relaxed them, and then, with every mass set to 25 u, melted the middle of the stack at 5000 K, held it at 3200 K for 4.5 ps, cooled it to 1400 K in 9 ps and then to 100 K, and relaxed it. r²SCAN at 500 eV (PAW, Γ point, dipole correction) then relaxed it for up to 12 steps, towards 0.12 eV/Å. Atoms tagged 0 stayed where the potentials put them, and those tagged 2 moved as one body. The undoped stacks' and crystalline oxides' values were calculated beforehand in the DFT code, with the same PAW files. A threshold shift is the vacuum step of a blank, which is the same stack with a layer of HfO₂, less this stack's.", "check_against_measurements": "This method missed its check: for six elements, differences between mean shifts were 0.32 V off, where 0.25 was allowed and predicting no change gives 0.44. That supports a large change's direction, and not its size. The other quantities are unchecked. No measured shift was compared for Zr.", "limits": "There is no silicon channel, gate metal or fixed charge, and the layer was put at the interface by hand. The potentials have no explicit long-range electrostatics. PET-MAD's energies favour large dipoles more than r²SCAN's do, so it probably exaggerates differences between layers. The slab's free faces can set its gap. The melt's height is fixed by an assumed volume for each oxide, which the added thickness mostly repeats.", "note": "This is one small glass. Its step scatters from glass to glass by 0.6 to 1.2 V, depending on the layer, so only the mean of many is a prediction. A state's shares are as the DFT code divides it among the atoms, and another division would give other shares.", "zero_of_the_shifts": "The blank only adds HfO₂ to HfO₂, which should shift nothing, yet its vacuum step lies 0.26 ± 0.05 V from that of the stack with no layer, for an unknown cause. So the zero of these shifts is unsure by about that much, and those from the blank were mostly more negative than the measured ones. This layer's mean shift is negative from the blank and positive from the stack with no layer, so the calculation doesn't show which way it moves a threshold.", "threshold_shift_of_all_cells_V": {"mean": -0.186, "standard_error": 0.068, "cells": 127, "mean_from_the_stack_with_no_layer": 0.075}, "r2SCAN": {"vacuum_step_hafnia_less_silica_eV": -1.655, "slab_gap_eV": 3.948, "highest_filled_state_shares": {"O": 0.94, "Si": 0.04, "Hf": 0.0, "Zr": 0.0, "Mg": 0.01}, "lowest_empty_state_shares": {"O": 0.43, "Si": 0.0, "Hf": 0.57, "Zr": 0.0, "Mg": 0.0}, "threshold_shift_V": 0.24, "largest_force_left_eV_per_angstrom": 0.098, "dopants": {"Mg": {"effective_coordination_number": 4.62, "oxygen_bond_angstrom": 2.06, "share_of_its_oxygens_on_Si": 0.67, "share_of_its_oxygens_on_Hf": 0.28}, "Zr": {"effective_coordination_number": 4.74, "oxygen_bond_angstrom": 2.052, "share_of_its_oxygens_on_Si": 0.47, "share_of_its_oxygens_on_Hf": 0.35}}, "Si_O_Si_bridges": 39, "oxygens_on_one_Si": 18, "O_O_bonds": 0}, "structure_from_the_learned_potentials": {"cell_angstrom": [10.5, 10.5, 29.0], "elements": "O O O O O Si Si O Si Si Si O Si Si O O O Si O Si Si O O Si Si Si O O O O O Si O O O O O O O O Si O O O Si O O O O O O O O Si O O O Si Si O Si Si Si O Si O Si O O O O O Hf O O O Hf O Hf O O O O O O O Hf O O O Hf Hf O O O O Hf O O O O O O Hf Hf O Hf O Hf O O Hf O O Hf Hf O O Hf O Hf O Hf O Hf O Hf O O Hf O Hf O O Hf O O O O O O O Hf Hf Zr Mg Zr O O O Zr Mg O O O Mg O Mg Zr O O O O O", "tags": "10101100000011110010110100110001001100111010000101011100101101001011011021122222121211221221222121211111111222211122211221121112221212122121121111111111111111111111", "positions_angstrom": [[9.588, 8.216, 11.273], [6.463, 9.793, 5.472], [8.954, 4.852, 17.494], [7.145, 3.904, 5.853], [7.183, 4.129, 12.323], [9.422, 0.808, 9.265], [5.062, 9.721, 6.311], [4.737, 3.018, 6.396], [2.286, 0.317, 6.39], [1.471, 7.931, 7.659], [6.609, 5.971, 8.746], [3.157, 4.156, 8.126], [2.903, 5.656, 13.741], [8.681, 7.776, 12.544], [1.052, 8.077, 9.222], [2.213, 4.276, 14.264], [5.326, 6.929, 8.371], [5.747, 4.28, 6.588], [8.448, 5.32, 14.904], [3.699, 2.698, 7.586], [0.392, 8.809, 10.506], [4.964, 2.444, 11.53], [3.79, 0.089, 5.754], [5.409, 1.253, 12.65], [8.681, 3.822, 6.421], [6.807, 9.943, 8.74], [10.328, 10.244, 10.046], [4.417, 8.462, 11.825], [4.597, 8.189, 6.201], [6.177, 4.528, 8.139], [0.676, 4.201, 8.765], [3.8, 1.966, 10.323], [8.748, 3.639, 8.041], [8.982, 10.395, 5.533], [8.784, 6.126, 12.379], [6.783, 5.759, 10.38], [1.889, 9.407, 7.102], [8.011, 6.479, 8.025], [9.778, 2.211, 9.97], [7.783, 0.628, 9.317], [2.197, 4.408, 9.42], [4.516, 2.015, 8.805], [6.599, 1.768, 13.649], [9.978, 0.842, 7.75], [9.97, 1.032, 6.134], [5.452, 10.163, 7.85], [8.366, 7.775, 5.71], [2.65, 3.117, 10.378], [2.732, 6.909, 7.407], [1.635, 8.739, 11.538], [0.962, 0.732, 5.526], [6.272, 1.025, 16.134], [3.313, 0.574, 10.897], [7.765, 5.036, 16.327], [9.45, 2.54, 5.774], [2.49, 1.681, 7.264], [7.13, 8.177, 12.327], [7.912, 9.303, 6.051], [5.919, 8.956, 11.511], [6.4, 8.944, 9.942], [9.066, 6.73, 6.765], [7.99, 5.126, 11.363], [4.341, 6.862, 7.062], [4.889, 5.607, 6.157], [7.31, 0.888, 14.893], [9.337, 5.275, 6.083], [9.759, 3.665, 9.287], [6.076, 0.036, 11.87], [0.046, 7.358, 7.095], [2.474, 5.761, 10.147], [9.168, 4.635, 10.42], [7.828, 9.237, 7.685], [9.58, 9.493, 21.987], [1.455, 4.431, 17.58], [4.179, 2.594, 19.919], [0.193, 0.743, 21.708], [6.912, 7.743, 23.078], [5.76, 2.493, 23.518], [4.321, 2.491, 21.998], [2.952, 9.485, 23.46], [9.513, 6.037, 19.762], [0.508, 5.994, 23.524], [4.334, 2.735, 15.711], [5.761, 5.996, 23.518], [4.052, 4.228, 17.768], [7.001, 6.122, 19.6], [6.913, 4.244, 23.084], [2.951, 5.988, 23.472], [6.968, 3.628, 16.061], [0.194, 4.241, 21.711], [9.578, 2.493, 21.99], [2.943, 7.575, 19.323], [2.915, 0.742, 21.513], [5.441, 4.241, 21.702], [2.952, 2.484, 23.477], [6.477, 3.918, 18.617], [9.579, 5.993, 21.986], [1.717, 2.338, 19.223], [0.509, 2.49, 23.528], [3.464, 6.316, 15.135], [4.176, 0.955, 17.676], [4.177, 7.252, 17.765], [3.64, 9.493, 19.739], [5.577, 2.638, 17.304], [0.305, 6.176, 17.826], [6.479, 1.158, 18.791], [8.331, 0.7, 19.276], [5.442, 7.739, 21.692], [4.324, 5.989, 21.997], [2.918, 7.729, 21.512], [8.2, 2.497, 23.456], [9.081, 8.996, 15.867], [1.815, 1.914, 15.823], [1.612, 6.009, 19.486], [1.661, 7.738, 23.097], [1.659, 4.238, 23.103], [8.168, 4.243, 21.499], [2.599, 9.33, 14.573], [5.478, 5.802, 18.327], [8.168, 0.747, 21.498], [6.909, 0.744, 23.081], [6.463, 8.638, 18.912], [3.131, 1.018, 19.4], [8.2, 9.494, 23.448], [2.619, 4.16, 19.345], [4.582, 9.352, 16.261], [5.906, 10.014, 17.61], [2.916, 4.231, 21.519], [0.51, 9.491, 23.525], [4.325, 9.49, 21.99], [9.25, 9.492, 19.897], [1.661, 0.739, 23.099], [9.286, 7.654, 17.533], [0.196, 7.744, 21.703], [8.237, 4.407, 19.397], [5.761, 9.493, 23.511], [8.2, 5.997, 23.45], [1.693, 7.882, 17.676], [8.171, 7.741, 21.496], [0.511, 6.216, 15.808], [9.098, 2.511, 19.697], [5.439, 0.743, 21.696], [2.659, 3.685, 16.086], [8.205, 7.787, 19.29], [3.058, 8.05, 16.038], [5.299, 4.401, 11.863], [10.398, 5.573, 14.092], [10.423, 10.281, 15.595], [10.14, 3.576, 13.937], [4.166, 0.803, 13.561], [0.246, 1.572, 14.607], [8.028, 3.463, 14.085], [1.618, 6.431, 13.098], [8.67, 1.739, 14.962], [1.097, 0.802, 13.044], [3.74, 0.716, 15.545], [7.583, 9.816, 14.772], [2.929, 7.075, 11.439], [2.628, 10.12, 12.649], [9.345, 7.904, 14.02], [4.028, 5.565, 12.608], [4.123, 5.91, 19.917], [6.719, 6.179, 16.789], [8.126, 10.121, 17.477]]}, "structure_after_r2SCAN": {"cell_angstrom": [10.5, 10.5, 29.0], "elements": "O O O O O Si Si O Si Si Si O Si Si O O O Si O Si Si O O Si Si Si O O O O O Si O O O O O O O O Si O O O Si O O O O O O O O Si O O O Si Si O Si Si Si O Si O Si O O O O O Hf O O O Hf O Hf O O O O O O O Hf O O O Hf Hf O O O O Hf O O O O O O Hf Hf O Hf O Hf O O Hf O O Hf Hf O O Hf O Hf O Hf O Hf O Hf O O Hf O Hf O O Hf O O O O O O O Hf Hf Zr Mg Zr O O O Zr Mg O O O Mg O Mg Zr O O O O O", "tags": "10101100000011110010110100110001001100111010000101011100101101001011011021122222121211221221222121211111111222211122211221121112221212122121121111111111111111111111", "positions_angstrom": [[9.553, 8.328, 11.189], [6.463, 9.793, 5.472], [9.071, 5.089, 17.351], [7.145, 3.904, 5.853], [7.242, 4.241, 12.313], [9.411, 0.85, 9.259], [5.062, 9.721, 6.311], [4.737, 3.018, 6.396], [2.286, 0.317, 6.39], [1.471, 7.931, 7.659], [6.609, 5.971, 8.746], [3.157, 4.156, 8.126], [3.004, 5.81, 13.615], [8.695, 7.895, 12.49], [1.06, 8.111, 9.218], [2.256, 4.445, 14.101], [5.326, 6.929, 8.371], [5.747, 4.28, 6.588], [8.583, 5.534, 14.783], [3.699, 2.698, 7.586], [0.395, 8.889, 10.469], [5.004, 2.528, 11.465], [3.79, 0.089, 5.754], [5.448, 1.344, 12.584], [8.681, 3.822, 6.421], [6.807, 9.943, 8.74], [10.378, 10.34, 10.031], [4.418, 8.553, 11.8], [4.597, 8.189, 6.201], [6.177, 4.528, 8.139], [0.676, 4.201, 8.765], [3.817, 2.03, 10.309], [8.748, 3.639, 8.041], [8.982, 10.395, 5.533], [8.841, 6.252, 12.306], [6.788, 5.799, 10.375], [1.889, 9.407, 7.102], [8.011, 6.479, 8.025], [9.725, 2.255, 9.987], [7.778, 0.637, 9.309], [2.194, 4.432, 9.409], [4.516, 2.015, 8.805], [6.646, 1.89, 13.542], [9.978, 0.842, 7.75], [9.97, 1.032, 6.134], [5.452, 10.163, 7.85], [8.366, 7.775, 5.71], [2.654, 3.16, 10.382], [2.732, 6.909, 7.407], [1.625, 8.851, 11.505], [0.962, 0.732, 5.526], [6.375, 1.258, 16.032], [3.354, 0.627, 10.858], [7.879, 5.274, 16.191], [9.45, 2.54, 5.774], [2.49, 1.681, 7.264], [7.126, 8.25, 12.332], [7.912, 9.303, 6.051], [5.924, 9.022, 11.5], [6.408, 8.944, 9.939], [9.066, 6.73, 6.765], [8.037, 5.224, 11.34], [4.341, 6.862, 7.062], [4.889, 5.607, 6.157], [7.387, 1.063, 14.781], [9.337, 5.275, 6.083], [9.754, 3.696, 9.285], [6.098, 0.109, 11.813], [0.046, 7.358, 7.095], [2.451, 5.801, 10.11], [9.191, 4.718, 10.383], [7.828, 9.237, 7.685], [9.691, 9.774, 21.828], [1.569, 4.674, 17.461], [4.294, 2.861, 19.75], [0.304, 1.024, 21.548], [7.023, 8.023, 22.919], [5.871, 2.774, 23.358], [4.432, 2.772, 21.838], [3.063, 9.765, 23.3], [9.636, 6.3, 19.607], [0.619, 6.274, 23.364], [4.424, 2.981, 15.575], [5.872, 6.277, 23.358], [4.171, 4.495, 17.62], [7.128, 6.371, 19.453], [7.023, 4.524, 22.924], [3.062, 6.268, 23.312], [7.079, 3.862, 15.923], [0.305, 4.522, 21.551], [9.688, 2.774, 21.83], [3.067, 7.848, 19.166], [3.026, 1.022, 21.353], [5.552, 4.522, 21.542], [3.063, 2.764, 23.317], [6.601, 4.173, 18.457], [9.69, 6.274, 21.827], [1.826, 2.617, 19.1], [0.62, 2.771, 23.368], [3.561, 6.41, 15.04], [4.265, 1.22, 17.532], [4.288, 7.49, 17.612], [3.792, 9.763, 19.577], [5.675, 2.886, 17.17], [0.43, 6.42, 17.697], [6.563, 1.389, 18.662], [8.423, 0.966, 19.12], [5.553, 8.02, 21.532], [4.434, 6.27, 21.837], [3.029, 8.01, 21.352], [8.31, 2.777, 23.296], [9.176, 9.212, 15.75], [1.9, 2.178, 15.715], [1.742, 6.28, 19.345], [1.771, 8.019, 22.937], [1.77, 4.519, 22.944], [8.279, 4.524, 21.339], [2.598, 9.455, 14.487], [5.604, 6.056, 18.183], [8.279, 1.028, 21.339], [7.02, 1.024, 22.921], [6.567, 8.84, 18.722], [3.23, 1.292, 19.251], [8.31, 9.774, 23.288], [2.742, 4.431, 19.198], [4.622, 9.608, 16.129], [5.966, 10.248, 17.472], [3.027, 4.511, 21.36], [0.62, 9.771, 23.365], [4.436, 9.77, 21.83], [9.356, 9.764, 19.742], [1.772, 1.02, 22.939], [9.411, 7.889, 17.394], [0.307, 8.024, 21.543], [8.348, 4.67, 19.244], [5.872, 9.774, 23.351], [8.311, 6.278, 23.291], [1.808, 8.135, 17.534], [8.281, 8.022, 21.336], [0.653, 6.416, 15.677], [9.19, 2.77, 19.538], [5.55, 1.024, 21.536], [2.762, 3.954, 15.948], [8.324, 8.052, 19.14], [3.165, 8.208, 15.902], [5.374, 4.488, 11.786], [10.527, 5.737, 13.974], [10.518, 10.492, 15.495], [10.222, 3.755, 13.824], [4.197, 0.925, 13.493], [0.338, 1.786, 14.503], [8.121, 3.651, 14.028], [1.735, 6.625, 12.992], [8.748, 1.91, 14.83], [1.17, 0.988, 12.949], [3.779, 0.961, 15.457], [7.634, 9.985, 14.687], [2.934, 7.192, 11.324], [2.64, 10.23, 12.593], [9.42, 8.084, 13.924], [4.119, 5.698, 12.481], [4.249, 6.187, 19.765], [6.836, 6.423, 16.636], [8.22, 10.352, 17.343]]}, "run_times": ["melt and quench of 2 cells with the learned potential PET-MAD, 64 runs (164 atoms): 2,145 to 4,724 s each on 4 vCPUs (AMD EPYC, Intel Xeon).", "r²SCAN relaxation, 127 runs (164 atoms): 98 to 1,416 s each on 16 vCPUs (AMD EPYC, Intel Xeon).", "HSE06 single point, 4 runs (164 atoms): 370 to 740 s each on 16 vCPUs (AMD EPYC, Intel Xeon)."]}